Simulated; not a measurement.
{"material": "amorphous SiO₂/largely crystalline HfO₂ with an oxide layer of 50% Al and 50% Ti, at 3.6×10¹⁴ cations/cm²", "family": "thinner and thicker dipole layers between amorphous silica and largely crystalline hafnia", "design": {"dopant": "Al", "codopant": "Ti", "share": 50, "cations": 4}, "added_cations_1e14_per_cm2": {"Al": 1.81, "Ti": 1.81}, "method": "Learned potentials made this structure. NEP89 quenched the two films, and PET-MAD relaxed them, and then, with every mass set to 25 u, melted the middle of the stack at 5000 K, held it at 3200 K for 4.5 ps, cooled it to 1400 K in 9 ps and then to 100 K, and relaxed it. r²SCAN at 500 eV (PAW, Γ point, dipole correction) then relaxed it for up to 12 steps, towards 0.12 eV/Å. Atoms tagged 0 stayed where the potentials put them, and those tagged 2 moved as one body. The undoped stacks' and crystalline oxides' values were calculated beforehand in the DFT code, with the same PAW files. A threshold shift is the vacuum step of a blank, which is the same stack with a layer of HfO₂, less this stack's. The blank's layer has as many cations as this one. What HSE06 adds to the blank is taken from a blank with eight. No cell was tested for whether bonds still join the silica to the hafnia.", "check_against_measurements": "At this dose the method failed its check. With La, Al and Y, mean shifts from the blank were 0.165 V off, where predicting no shift gives 0.166, though the three came out in the measured order. From the stack with no layer, which wasn't the check's zero, they were 0.05 V off. The measured values were interpolated or scaled from other doses, and the other elements and quantities are unchecked at this one. Measured with Al alone, in other stacks: +40 mV for each 10¹⁴/cm² (Suarez-Segovia et al., IEEE Electron Device Letters), and +0.12 V for 0.56 nm of its oxide (Zheng et al., IEEE Transactions on Electron Devices, 2022). Measured with Ti alone, in other stacks: about +0.25 V for 1 nm of its oxide (Maeng et al., Applied Physics Letters 96, 082905, 2010).", "limits": "There is no silicon channel, gate metal or fixed charge, and the layer was put at the interface by hand. The potentials have no explicit long-range electrostatics. PET-MAD's energies favour large dipoles more than r²SCAN's do, so it probably exaggerates differences between layers. The slab's free faces can set its gap. The melt's height is fixed by an assumed volume for each oxide, which the added thickness mostly repeats.", "note": "This is one small glass. Its step scatters from glass to glass by 0.6 to 1.2 V, depending on the layer, so only the mean of many is a prediction. A state's shares are as the DFT code divides it among the atoms, and another division would give other shares.", "zero_of_the_shifts": "The blank only adds HfO₂ to HfO₂, which should shift nothing, yet its vacuum step lies 0.21 ± 0.05 V from that of the stack with no layer, for an unknown cause. So the zero of these shifts is unsure by about that much, and those from the blank were mostly more negative than the measured ones.", "threshold_shift_of_all_cells_V": {"mean": 0.027, "standard_error": 0.071, "cells": 127, "mean_from_the_stack_with_no_layer": 0.244}, "r2SCAN": {"vacuum_step_hafnia_less_silica_eV": -2.432, "slab_gap_eV": 3.675, "highest_filled_state_shares": {"O": 0.96, "Si": 0.0, "Hf": 0.03, "Ti": 0.0, "Al": 0.0}, "lowest_empty_state_shares": {"O": 0.34, "Si": 0.0, "Hf": 0.35, "Ti": 0.31, "Al": 0.0}, "threshold_shift_V": 1.161, "largest_force_left_eV_per_angstrom": 0.096, "dopants": {"Al": {"effective_coordination_number": 3.85, "oxygen_bond_angstrom": 1.75, "share_of_its_oxygens_on_Si": 0.5, "share_of_its_oxygens_on_Hf": 0.62}, "Ti": {"effective_coordination_number": 3.59, "oxygen_bond_angstrom": 1.808, "share_of_its_oxygens_on_Si": 0.5, "share_of_its_oxygens_on_Hf": 0.38}}, "Si_O_Si_bridges": 43, "oxygens_on_one_Si": 10, "O_O_bonds": 0}, "structure_from_the_learned_potentials": {"cell_angstrom": [10.5, 10.5, 28.0], "elements": "O O Si Si O O O O O Si O O O Si Si Si O O Si O Si O O Si O Si O Si O O O O O O O Si Si O Si O Si Si Si O O O Si Si O Si O O O O Si O O Si O O O O O O Si O O O O O Si O Hf O O O O Hf Hf Hf O O O O O Hf O Hf O Hf O O O O Hf Hf O O Hf O O O Hf Hf Hf O O O O Hf O O Hf O O Hf Hf O O O O O O O O Hf O Hf O O O O Hf O O O Hf Hf O Hf O O Hf O O Ti Al O O O O Al Ti O O", "tags": "01011100010100111110101100111011011000000010000101000001101110110101001122121222111121212111222212121112122211222112112212211112111212212221121211111111111", "positions_angstrom": [[4.548, 9.423, 6.458], [9.879, 3.517, 9.493], [1.286, 8.733, 9.067], [0.59, 2.527, 9.969], [4.291, 2.305, 13.768], [3.62, 0.403, 10.515], [8.358, 1.677, 8.628], [8.595, 7.397, 7.922], [8.01, 4.345, 7.734], [4.132, 6.663, 10.461], [7.079, 8.586, 5.969], [0.171, 1.474, 11.104], [4.397, 6.359, 8.845], [4.321, 5.8, 7.349], [2.97, 9.572, 11.178], [4.042, 2.148, 15.332], [8.995, 8.722, 10.225], [6.506, 2.021, 12.604], [9.207, 5.885, 11.696], [0.946, 1.65, 8.611], [9.369, 7.403, 9.325], [2.76, 8.645, 8.38], [5.953, 1.302, 9.847], [5.206, 2.932, 12.579], [8.089, 6.135, 5.742], [7.242, 4.876, 6.389], [4.992, 9.398, 13.535], [4.38, 1.702, 9.965], [2.592, 9.795, 12.704], [6.336, 0.711, 5.486], [3.844, 8.23, 10.824], [2.813, 5.824, 10.976], [6.229, 2.314, 7.526], [6.473, 6.97, 13.692], [5.498, 4.466, 13.054], [0.662, 1.818, 7.0], [0.393, 9.435, 6.393], [3.767, 2.085, 8.46], [6.037, 2.273, 5.928], [2.039, 2.406, 6.424], [8.977, 3.139, 8.197], [6.831, 1.205, 8.526], [10.44, 0.834, 12.554], [0.237, 0.528, 6.094], [6.647, 10.227, 7.905], [4.456, 2.57, 5.787], [3.451, 2.866, 7.043], [9.023, 8.8, 11.856], [1.895, 8.942, 5.951], [1.741, 4.797, 11.665], [9.952, 2.892, 6.915], [6.951, 3.549, 5.417], [3.434, 4.455, 7.325], [9.718, 8.455, 5.799], [8.378, 7.651, 6.334], [4.422, 2.859, 11.135], [1.717, 3.486, 10.659], [3.227, 8.516, 6.806], [10.174, 9.761, 12.416], [2.196, 4.659, 13.242], [3.409, 0.585, 15.421], [3.613, 6.975, 6.478], [8.944, 5.094, 17.116], [5.517, 6.287, 11.246], [6.135, 9.835, 6.408], [8.868, 6.109, 10.127], [0.512, 7.299, 9.244], [0.151, 5.177, 11.822], [0.296, 9.447, 8.006], [5.799, 5.492, 6.783], [6.336, 5.777, 12.577], [1.509, 9.435, 10.461], [1.48, 0.114, 21.054], [5.315, 8.868, 20.574], [1.481, 5.746, 16.562], [0.112, 0.118, 22.526], [4.119, 6.879, 17.966], [9.317, 1.864, 22.154], [1.48, 7.114, 21.052], [9.317, 8.863, 22.156], [9.27, 6.969, 18.772], [9.085, 1.455, 13.24], [6.187, 0.129, 18.572], [2.938, 3.269, 15.734], [5.36, 7.117, 22.532], [7.787, 6.887, 17.38], [8.172, 0.114, 22.582], [5.021, 2.08, 18.461], [2.592, 1.864, 20.77], [0.17, 5.454, 18.305], [1.074, 0.082, 18.947], [1.04, 8.976, 16.92], [0.113, 7.117, 22.527], [8.172, 3.615, 22.581], [4.064, 8.863, 22.157], [6.729, 7.114, 21.059], [6.525, 7.088, 18.968], [0.065, 5.37, 20.569], [2.196, 0.209, 17.134], [7.84, 1.865, 20.77], [6.445, 8.535, 16.783], [9.362, 0.317, 15.828], [10.1, 1.952, 15.08], [1.48, 3.614, 21.053], [5.252, 8.753, 18.389], [8.171, 7.114, 22.583], [5.36, 0.116, 22.531], [7.841, 5.365, 20.769], [3.357, 1.234, 18.263], [5.139, 5.266, 18.493], [7.843, 8.864, 20.77], [5.361, 3.616, 22.533], [4.064, 5.364, 22.159], [8.557, 2.254, 17.649], [3.947, 3.786, 18.571], [4.065, 1.863, 22.159], [7.847, 10.228, 16.848], [3.005, 8.247, 15.196], [0.066, 8.869, 20.57], [5.314, 5.369, 20.575], [0.663, 3.608, 18.863], [0.112, 3.616, 22.525], [2.92, 3.615, 22.581], [8.9, 8.472, 16.825], [6.998, 0.004, 14.893], [10.249, 1.722, 18.51], [6.366, 5.406, 16.83], [6.729, 0.113, 21.059], [0.94, 1.283, 13.75], [6.562, 3.622, 18.801], [1.314, 7.126, 18.849], [2.92, 0.114, 22.581], [2.494, 7.536, 16.915], [0.065, 1.869, 20.568], [2.593, 8.865, 20.766], [0.821, 1.687, 16.804], [9.316, 5.364, 22.155], [6.728, 3.615, 21.059], [5.314, 1.87, 20.575], [7.506, 3.662, 16.773], [9.04, 10.411, 18.589], [2.919, 7.114, 22.58], [10.262, 8.799, 18.461], [2.592, 5.365, 20.768], [7.963, 2.732, 15.086], [6.559, 8.859, 13.855], [3.399, 9.624, 14.199], [0.176, 3.901, 15.075], [7.582, 9.299, 12.419], [5.349, 2.328, 16.378], [3.496, 9.232, 17.734], [7.46, 1.455, 13.895], [1.785, 4.502, 15.036], [7.858, 5.204, 12.286], [9.358, 7.327, 12.436]]}, "structure_after_r2SCAN": {"cell_angstrom": [10.5, 10.5, 28.0], "elements": "O O Si Si O O O O O Si O O O Si Si Si O O Si O Si O O Si O Si O Si O O O O O O O Si Si O Si O Si Si Si O O O Si Si O Si O O O O Si O O Si O O O O O O Si O O O O O Si O Hf O O O O Hf Hf Hf O O O O O Hf O Hf O Hf O O O O Hf Hf O O Hf O O O Hf Hf Hf O O O O Hf O O Hf O O Hf Hf O O O O O O O O Hf O Hf O O O O Hf O O O Hf Hf O Hf O O Hf O O Ti Al O O O O Al Ti O O", "tags": "01011100010100111110101100111011011000000010000101000001101110110101001122121222111121212111222212121112122211222112112212211112111212212221121211111111111", "positions_angstrom": [[4.548, 9.423, 6.458], [9.864, 3.488, 9.511], [1.286, 8.733, 9.067], [0.55, 2.464, 9.972], [4.166, 2.15, 13.628], [3.66, 0.344, 10.473], [8.358, 1.677, 8.628], [8.595, 7.397, 7.922], [8.01, 4.345, 7.734], [4.107, 6.6, 10.458], [7.079, 8.586, 5.969], [0.1, 1.366, 11.054], [4.397, 6.359, 8.845], [4.321, 5.8, 7.349], [2.976, 9.538, 11.134], [3.91, 1.929, 15.174], [8.93, 8.625, 10.252], [6.382, 1.833, 12.475], [9.181, 5.744, 11.638], [0.946, 1.65, 8.611], [9.368, 7.355, 9.318], [2.76, 8.645, 8.38], [5.955, 1.3, 9.842], [5.133, 2.807, 12.503], [8.089, 6.135, 5.742], [7.242, 4.876, 6.389], [4.922, 9.026, 13.439], [4.377, 1.669, 9.929], [2.585, 9.788, 12.65], [6.336, 0.711, 5.486], [3.806, 8.162, 10.818], [2.783, 5.747, 10.939], [6.229, 2.314, 7.526], [6.517, 6.727, 13.732], [5.487, 4.301, 13.047], [0.662, 1.818, 7.0], [0.393, 9.435, 6.393], [3.767, 2.085, 8.46], [6.037, 2.273, 5.928], [2.039, 2.406, 6.424], [8.977, 3.139, 8.197], [6.831, 1.205, 8.526], [10.374, 0.67, 12.472], [0.237, 0.528, 6.094], [6.647, 10.227, 7.905], [4.456, 2.57, 5.787], [3.451, 2.866, 7.043], [8.981, 8.647, 11.878], [1.895, 8.942, 5.951], [1.724, 4.71, 11.624], [9.952, 2.892, 6.915], [6.951, 3.549, 5.417], [3.434, 4.455, 7.325], [9.718, 8.455, 5.799], [8.378, 7.651, 6.334], [4.366, 2.85, 11.066], [1.7, 3.375, 10.674], [3.227, 8.516, 6.806], [10.172, 9.584, 12.392], [2.184, 4.542, 13.195], [3.34, 0.351, 15.284], [3.613, 6.975, 6.478], [8.726, 4.851, 16.902], [5.468, 6.196, 11.282], [6.135, 9.835, 6.408], [8.886, 6.027, 10.077], [0.512, 7.299, 9.244], [0.135, 5.069, 11.798], [0.296, 9.447, 8.006], [5.799, 5.492, 6.783], [6.319, 5.606, 12.552], [1.502, 9.45, 10.446], [1.246, -0.129, 20.827], [5.08, 8.625, 20.348], [1.298, 5.508, 16.405], [-0.123, -0.126, 22.3], [3.91, 6.645, 17.751], [9.083, 1.62, 21.927], [1.245, 6.871, 20.826], [9.083, 8.619, 21.93], [9.046, 6.735, 18.533], [8.961, 1.226, 13.102], [5.981, -0.113, 18.376], [2.779, 2.999, 15.617], [5.126, 6.874, 22.306], [7.582, 6.647, 17.13], [7.937, -0.13, 22.355], [4.797, 1.849, 18.265], [2.358, 1.621, 20.543], [-0.054, 5.21, 18.077], [0.871, -0.161, 18.719], [0.819, 8.748, 16.691], [-0.122, 6.874, 22.3], [7.937, 3.371, 22.354], [3.83, 8.619, 21.931], [6.494, 6.871, 20.832], [6.32, 6.856, 18.728], [-0.17, 5.126, 20.342], [1.988, -0.019, 16.905], [7.606, 1.621, 20.543], [6.209, 8.322, 16.521], [9.176, 0.13, 15.709], [9.9, 1.784, 14.953], [1.245, 3.371, 20.826], [5.036, 8.511, 18.152], [7.937, 6.87, 22.356], [5.126, -0.127, 22.304], [7.606, 5.122, 20.542], [3.152, 0.993, 18.046], [4.929, 5.036, 18.269], [7.608, 8.62, 20.544], [5.126, 3.373, 22.306], [3.83, 5.12, 21.932], [8.351, 2.031, 17.448], [3.74, 3.553, 18.365], [3.83, 1.62, 21.932], [7.637, 10.051, 16.701], [2.862, 8.025, 15.041], [-0.169, 8.625, 20.343], [5.08, 5.126, 20.348], [0.441, 3.374, 18.654], [-0.123, 3.372, 22.298], [2.685, 3.372, 22.354], [8.661, 8.278, 16.636], [6.787, -0.134, 14.802], [10.04, 1.476, 18.297], [6.142, 5.167, 16.615], [6.495, -0.13, 20.832], [0.816, 1.147, 13.699], [6.349, 3.389, 18.603], [1.078, 6.902, 18.64], [2.685, -0.13, 22.354], [2.276, 7.314, 16.73], [-0.17, 1.626, 20.341], [2.359, 8.621, 20.54], [0.648, 1.486, 16.627], [9.082, 5.121, 21.928], [6.494, 3.371, 20.832], [5.079, 1.626, 20.348], [7.265, 3.419, 16.569], [8.833, 10.188, 18.436], [2.684, 6.87, 22.353], [10.042, 8.567, 18.234], [2.358, 5.121, 20.541], [7.803, 2.529, 14.895], [6.494, 8.614, 13.887], [3.355, 9.397, 14.101], [0.022, 3.714, 14.894], [7.558, 9.131, 12.5], [5.223, 2.133, 16.209], [3.246, 8.992, 17.602], [7.329, 1.215, 13.731], [1.651, 4.265, 14.925], [7.823, 5.035, 12.185], [9.301, 7.162, 12.429]]}, "run_times": ["melt and quench of 2 cells with the learned potential PET-MAD, 64 runs (155 atoms): 1,878 to 4,129 s each on 4 vCPUs (AMD EPYC, Intel Xeon).", "r²SCAN relaxation, 128 runs (155 atoms): 105 to 705 s each on 16 vCPUs (AMD EPYC, Intel Xeon).", "HSE06 single point, 4 runs (155 atoms): 358 to 824 s each on 16 vCPUs (AMD EPYC, Intel Xeon)."]}